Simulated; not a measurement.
{"material": "amorphous SiO₂/largely crystalline HfO₂ with an oxide layer of 75% Dy and 25% B", "family": "dipole layers between amorphous silica and largely crystalline hafnia", "design": {"dopant": "Dy", "codopant": "B", "share": 25}, "added_cations_1e14_per_cm2": {"B": 1.81, "Dy": 5.44}, "method": "Learned potentials made this structure. NEP89 quenched the two films, and PET-MAD relaxed them, and then, with every mass set to 25 u, melted the middle of the stack at 5000 K, held it at 3200 K for 4.5 ps, cooled it to 1400 K in 9 ps and then to 100 K, and relaxed it. r²SCAN in our DFT code at 500 eV (PAW, Γ point, dipole correction) then relaxed it for up to 12 steps, towards 0.12 eV/Å. Atoms tagged 0 stayed where the potentials put them, and those tagged 2 moved as one body. The undoped stacks' and crystalline oxides' values were calculated beforehand in our DFT code, with the same PAW files. A threshold shift is the vacuum step of a blank, which is the same stack with a layer of HfO₂, less this stack's. The learned potential is poor for open 4f shells, so it melted Y in place of Dy, and only the DFT relaxation tells the two apart. There Dy is trivalent, with its 4f electrons held in the core, so their levels are left out of the gap.", "check_against_measurements": "This method missed its check: for six elements, differences between mean shifts were 0.32 V off, where 0.25 was allowed and predicting no change gives 0.44. That supports a large change's direction, and not its size. The other quantities are unchecked. No measured shift was compared for B. Measured with Dy alone, in other stacks: about −0.25 V from a 1 nm cap, of which an unknown share reached the interface (Van Elshocht et al., Journal of Vacuum Science and Technology B 27, 209, 2009).", "limits": "There is no silicon channel, gate metal or fixed charge, and the layer was put at the interface by hand. The potentials have no explicit long-range electrostatics. PET-MAD's energies favour large dipoles more than r²SCAN's do, so it probably exaggerates differences between layers. The slab's free faces can set its gap. The melt's height is fixed by an assumed volume for each oxide, which the added thickness mostly repeats.", "note": "This is one small glass. Its step scatters from glass to glass by 0.6 to 1.2 V, depending on the layer, so only the mean of many is a prediction. A state's shares are as our DFT code divides it among the atoms, and another division would give other shares.", "caution": "Some of these results are doubtful; see the notes after them.", "zero_of_the_shifts": "The blank only adds HfO₂ to HfO₂, which should shift nothing, yet its vacuum step lies 0.26 ± 0.05 V from that of the stack with no layer, for an unknown cause. So the zero of these shifts is unsure by about that much, and those from the blank were mostly more negative than the measured ones. This layer's mean shift is negative from the blank and positive from the stack with no layer, so the calculation doesn't show which way it moves a threshold.", "threshold_shift_of_all_cells_V": {"mean": -0.259, "standard_error": 0.069, "cells": 128, "mean_from_the_stack_with_no_layer": 0.006}, "r2SCAN": {"vacuum_step_hafnia_less_silica_eV": -1.972, "slab_gap_eV": 3.853, "highest_filled_state_shares": {"O": 0.93, "Si": 0.01, "Hf": 0.01, "B": 0.0, "Dy": 0.05}, "lowest_empty_state_shares": {"O": 0.43, "Si": 0.0, "Hf": 0.54, "B": 0.01, "Dy": 0.02}, "threshold_shift_V": 0.354, "largest_force_left_eV_per_angstrom": 0.419, "dopants": {"B": {"effective_coordination_number": 2.49, "oxygen_bond_angstrom": 1.328, "share_of_its_oxygens_on_Si": 0.0, "share_of_its_oxygens_on_Hf": 0.8}, "Dy": {"effective_coordination_number": 4.86, "oxygen_bond_angstrom": 2.229, "share_of_its_oxygens_on_Si": 0.43, "share_of_its_oxygens_on_Hf": 0.52}}, "Si_O_Si_bridges": 43, "oxygens_on_one_Si": 10, "O_O_bonds": 0}, "structure_from_the_learned_potentials": {"cell_angstrom": [10.5, 10.5, 29.0], "elements": "O O O O Si O Si O O O O O Si O O Si Si Si O Si Si O O O Si O Si O O Si O O O Si O O O O O Si Si O O Si O O O O O Si Si O O O O O O Si Si O Si O O O Si Si O O Si O O Si O O Hf Hf O O O O O O O O O Hf Hf O Hf O Hf Hf Hf Hf O O Hf O Hf O O O O O O O O Hf Hf O Hf Hf Hf O O O Hf O O O O O O Hf O Hf O O O O O O Hf Hf O O O Hf O O O O Hf Hf B O O O O O Dy O Dy Dy Dy O Dy O Dy O O B O O", "tags": "10110000110111101011100100001110110111110001000101110100000011100101001011211212112221121211122221221211121222221122222121121111121221211112221211111111111111111111", "positions_angstrom": [[2.385, 9.442, 12.016], [8.443, 6.073, 7.731], [5.436, 5.33, 13.095], [4.912, 10.399, 11.481], [9.724, 2.888, 8.212], [2.887, 0.908, 7.917], [4.263, 3.494, 6.885], [10.034, 6.24, 5.721], [0.943, 9.252, 9.894], [1.844, 2.272, 12.917], [4.219, 4.968, 6.218], [8.501, 6.61, 12.896], [3.664, 1.731, 9.052], [4.54, 5.663, 10.494], [0.032, 0.268, 11.915], [7.697, 0.242, 5.742], [2.638, 2.734, 11.617], [8.454, 5.959, 6.098], [8.778, 3.121, 11.964], [1.684, 5.412, 11.411], [4.328, 5.004, 11.984], [3.634, 6.554, 8.079], [2.22, 6.694, 5.915], [9.095, 2.04, 9.464], [1.938, 1.7, 6.83], [7.77, 4.581, 5.508], [6.352, 8.117, 6.002], [4.83, 7.526, 5.857], [9.132, 6.473, 10.294], [5.936, 0.505, 10.389], [1.726, 3.887, 10.89], [3.028, 2.708, 6.129], [8.922, 8.81, 8.877], [8.778, 5.359, 9.18], [8.655, 2.882, 7.025], [6.867, 1.759, 10.892], [4.565, 8.294, 12.945], [10.435, 8.202, 12.004], [2.857, 1.635, 10.442], [8.097, 2.771, 10.53], [7.491, 9.409, 8.385], [9.236, 10.458, 5.298], [0.541, 7.594, 7.816], [0.841, 9.461, 11.497], [6.641, 9.567, 5.27], [3.904, 3.24, 8.477], [10.012, 4.357, 8.847], [6.832, 9.811, 9.794], [6.643, 8.289, 7.584], [3.569, 6.741, 9.701], [9.655, 6.804, 11.833], [2.489, 6.765, 15.087], [7.672, 0.173, 7.376], [8.066, 8.586, 16.404], [0.144, 10.117, 7.583], [0.609, 8.67, 5.415], [5.844, 3.1, 6.714], [0.024, 8.908, 8.664], [0.727, 7.261, 6.216], [7.322, 1.73, 5.19], [7.851, 6.955, 16.312], [2.887, 5.592, 12.516], [3.965, 8.216, 10.264], [1.306, 0.767, 5.658], [0.179, 10.134, 5.953], [3.954, 9.065, 11.69], [0.671, 2.4, 7.631], [0.279, 5.651, 12.136], [3.73, 6.478, 6.482], [7.495, 7.1, 5.456], [5.114, 1.07, 9.138], [7.357, 3.101, 6.096], [1.459, 4.944, 15.985], [2.259, 1.795, 19.856], [7.416, 7.103, 23.382], [1.233, 3.558, 19.67], [10.262, 8.884, 20.09], [8.564, 1.853, 23.81], [5.096, 1.844, 20.069], [8.89, 3.604, 21.997], [10.245, 3.576, 18.225], [2.287, 5.43, 19.904], [3.314, 5.349, 23.807], [0.916, 3.6, 21.804], [0.877, 8.852, 23.763], [1.264, 0.065, 19.618], [0.764, 6.794, 16.317], [8.566, 8.851, 23.81], [9.035, 1.903, 18.56], [6.165, 3.605, 21.797], [6.294, 7.041, 19.678], [6.395, 3.598, 19.717], [1.136, 7.144, 19.707], [7.417, 3.603, 23.383], [3.32, 8.856, 23.806], [6.124, 8.854, 23.751], [4.756, 8.855, 22.277], [5.281, 1.788, 16.247], [10.008, 8.853, 22.288], [3.319, 1.853, 23.806], [7.739, 3.572, 17.975], [3.636, 3.603, 21.989], [10.264, 1.851, 20.15], [6.691, 6.321, 15.409], [5.005, 5.339, 20.155], [3.64, 7.104, 21.997], [10.24, 0.173, 18.17], [4.756, 1.855, 22.276], [7.419, 0.102, 23.383], [0.875, 1.854, 23.765], [10.007, 1.854, 22.289], [2.169, 3.602, 23.387], [6.417, 0.124, 19.737], [4.651, 8.818, 16.231], [8.889, 7.106, 21.992], [6.119, 5.354, 23.754], [2.169, 7.103, 23.388], [6.166, 7.102, 21.795], [0.918, 7.106, 21.803], [7.575, 5.304, 19.946], [3.639, 0.106, 21.99], [3.935, 5.116, 16.028], [7.607, 1.877, 19.963], [2.174, 0.102, 23.388], [2.542, 10.456, 17.964], [9.021, 9.047, 18.338], [5.132, 3.837, 18.163], [2.345, 8.759, 19.805], [5.162, 10.424, 18.198], [0.872, 5.357, 23.755], [7.549, 8.802, 19.644], [8.562, 5.356, 23.806], [4.753, 5.352, 22.279], [3.683, 5.314, 18.415], [6.123, 1.856, 23.75], [5.052, 8.827, 20.11], [10.253, 5.395, 20.094], [8.999, 5.24, 18.49], [7.739, 0.29, 17.959], [8.892, 0.103, 21.997], [0.918, 0.102, 21.808], [6.167, 0.102, 21.797], [3.808, 8.847, 18.217], [10.003, 5.356, 22.282], [2.666, 5.478, 15.625], [2.248, 7.033, 17.807], [4.129, 3.385, 11.883], [9.971, 0.465, 14.902], [9.261, 6.088, 16.185], [2.542, 3.655, 18.13], [10.29, 1.889, 13.122], [0.372, 8.715, 15.597], [4.664, 7.155, 14.685], [6.1, 3.785, 16.111], [6.187, 10.358, 16.289], [2.029, 6.412, 10.18], [7.558, 4.73, 13.145], [7.636, 3.428, 14.746], [3.804, 1.842, 18.139], [7.683, 4.272, 9.879], [4.87, 7.022, 18.255], [10.422, 9.842, 15.233], [10.206, 7.216, 18.16], [7.531, 6.666, 17.925]]}, "structure_after_r2SCAN": {"cell_angstrom": [10.5, 10.5, 29.0], "elements": "O O O O Si O Si O O O O O Si O O Si Si Si O Si Si O O O Si O Si O O Si O O O Si O O O O O Si Si O O Si O O O O O Si Si O O O O O O Si Si O Si O O O Si Si O O Si O O Si O O Hf Hf O O O O O O O O O Hf Hf O Hf O Hf Hf Hf Hf O O Hf O Hf O O O O O O O O Hf Hf O Hf Hf Hf O O O Hf O O O O O O Hf O Hf O O O O O O Hf Hf O O O Hf O O O O Hf Hf B O O O O O Dy O Dy Dy Dy O Dy O Dy O O B O O", "tags": "10110000110111101011100100001110110111110001000101110100000011100101001011211212112221121211122221221211121222221122222121121111121221211112221211111111111111111111", "positions_angstrom": [[2.477, 9.34, 11.998], [8.443, 6.073, 7.731], [5.663, 5.077, 12.727], [4.983, 10.399, 11.542], [9.724, 2.888, 8.212], [2.887, 0.908, 7.917], [4.263, 3.494, 6.885], [10.034, 6.24, 5.721], [0.958, 9.245, 9.889], [1.93, 2.324, 12.887], [4.219, 4.968, 6.218], [8.686, 6.494, 12.977], [3.658, 1.726, 9.044], [4.637, 5.573, 10.26], [0.186, 0.248, 11.975], [7.697, 0.242, 5.742], [2.653, 2.675, 11.517], [8.454, 5.959, 6.098], [8.887, 3.094, 12.016], [1.82, 5.398, 11.357], [4.53, 4.791, 11.67], [3.634, 6.554, 8.079], [2.22, 6.694, 5.915], [9.131, 2.05, 9.487], [1.938, 1.7, 6.83], [7.77, 4.581, 5.508], [6.352, 8.117, 6.002], [4.83, 7.526, 5.857], [9.22, 6.454, 10.313], [5.981, 0.534, 10.425], [1.837, 3.895, 10.794], [3.028, 2.708, 6.129], [8.922, 8.808, 8.886], [8.795, 5.366, 9.188], [8.655, 2.882, 7.025], [6.93, 1.769, 10.931], [4.663, 8.266, 12.993], [10.505, 8.176, 12.014], [2.756, 1.54, 10.378], [8.165, 2.785, 10.579], [7.491, 9.409, 8.385], [9.236, 10.458, 5.298], [0.541, 7.594, 7.816], [0.924, 9.417, 11.494], [6.641, 9.567, 5.27], [3.904, 3.24, 8.477], [10.012, 4.357, 8.847], [6.834, 9.831, 9.791], [6.643, 8.289, 7.584], [3.665, 6.755, 9.667], [9.761, 6.75, 11.848], [1.974, 6.246, 14.622], [7.672, 0.173, 7.376], [7.515, 7.992, 15.88], [0.144, 10.117, 7.583], [0.609, 8.67, 5.415], [5.844, 3.1, 6.714], [0.024, 8.908, 8.664], [0.727, 7.261, 6.216], [7.322, 1.73, 5.19], [7.313, 6.381, 15.863], [3.153, 5.471, 12.369], [4.142, 8.176, 10.296], [1.306, 0.767, 5.658], [0.179, 10.134, 5.953], [4.067, 9.034, 11.713], [0.671, 2.4, 7.631], [0.456, 5.651, 12.126], [3.73, 6.478, 6.482], [7.495, 7.1, 5.456], [5.115, 1.104, 9.209], [7.357, 3.101, 6.096], [0.847, 4.382, 15.305], [1.678, 1.113, 19.292], [6.836, 6.412, 22.836], [0.657, 2.87, 19.112], [9.67, 8.177, 19.552], [7.984, 1.162, 23.264], [4.499, 1.176, 19.506], [8.31, 2.914, 21.451], [9.671, 2.895, 17.678], [1.71, 4.74, 19.358], [2.733, 4.659, 23.262], [0.336, 2.91, 21.258], [0.297, 8.162, 23.217], [0.681, -0.615, 19.081], [0.202, 6.256, 15.754], [7.985, 8.16, 23.264], [8.436, 1.225, 18.022], [5.584, 2.914, 21.251], [5.725, 6.373, 19.155], [5.793, 2.917, 19.161], [0.565, 6.457, 19.156], [6.836, 2.912, 22.838], [2.739, 8.166, 23.26], [5.543, 8.164, 23.205], [4.175, 8.164, 21.731], [4.671, 1.082, 15.68], [9.427, 8.163, 21.742], [2.738, 1.163, 23.26], [7.155, 2.9, 17.507], [3.055, 2.912, 21.443], [9.68, 1.175, 19.605], [6.129, 5.704, 15.054], [4.419, 4.634, 19.605], [3.06, 6.413, 21.451], [9.654, -0.511, 17.658], [4.175, 1.164, 21.73], [6.839, -0.589, 22.837], [0.294, 1.164, 23.219], [9.427, 1.163, 21.743], [1.589, 2.911, 22.841], [5.832, -0.536, 19.18], [4.026, 8.144, 15.788], [8.308, 6.416, 21.446], [5.538, 4.663, 23.208], [1.589, 6.412, 22.842], [5.586, 6.411, 21.249], [0.338, 6.415, 21.257], [6.982, 4.632, 19.416], [3.058, -0.585, 21.444], [3.34, 4.493, 15.474], [7.023, 1.189, 19.44], [1.593, -0.588, 22.842], [1.954, 9.764, 17.436], [8.42, 8.37, 17.836], [4.553, 3.155, 17.575], [1.75, 8.075, 19.294], [4.583, 9.754, 17.644], [0.291, 4.667, 23.209], [6.952, 8.16, 19.15], [7.981, 4.665, 23.26], [4.172, 4.662, 21.733], [3.102, 4.633, 17.86], [5.543, 1.165, 23.204], [4.456, 8.146, 19.571], [9.67, 4.711, 19.555], [8.411, 4.538, 17.983], [7.147, -0.382, 17.422], [8.311, -0.588, 21.451], [0.337, -0.589, 21.262], [5.586, -0.588, 21.251], [3.238, 8.165, 17.721], [9.423, 4.666, 21.736], [2.094, 4.915, 15.055], [1.688, 6.346, 17.282], [4.211, 3.21, 11.646], [10.215, 0.282, 14.868], [8.674, 5.48, 15.564], [1.956, 2.981, 17.561], [10.396, 1.842, 13.195], [-0.005, 8.31, 15.366], [4.19, 6.582, 14.246], [5.412, 3.081, 15.494], [5.556, 9.652, 15.669], [2.145, 6.475, 10.208], [7.671, 4.593, 13.359], [7.288, 2.925, 14.587], [3.22, 1.148, 17.574], [7.73, 4.272, 9.925], [4.328, 6.33, 17.726], [10.384, 9.561, 15.128], [9.66, 6.53, 17.591], [7.085, 6.13, 17.484]]}, "notes_on_the_results": {"known_limit": "Where our DFT code holds a lanthanide's 4f shell in the core, it uses pslibrary's PAW files with an added f projector. That projector was set by agreement with VASP, so a repeat in VASP isn't wholly independent. "}, "run_times": ["melt and quench of 2 cells with the learned potential PET-MAD, 64 runs (164 atoms): 3,274 to 5,510 s each on 4 vCPUs (AMD EPYC).", "r²SCAN relaxation in our DFT code, 128 runs (164 atoms): 138 to 979 s each on 16 vCPUs (AMD EPYC, Intel Xeon).", "HSE06 single point in our DFT code, 4 runs (164 atoms): 504 to 807 s each on 16 vCPUs (AMD EPYC)."]}